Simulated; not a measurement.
{"formula": "La2AgPtO6", "space_group": "C2/m", "property": "altermagnetism and spin splitting", "method": {"name": "r²SCAN", "program": "dft", "known_error": "Its classing of a given order agreed with a second analysis for all 137 antiferromagnets in our tests, so it is as sure as the calculated order and structure."}, "notes": ["The values leave out spin–orbit coupling.", "The remaining notes are on the crystal's structure and ground state.", "r²SCAN can choose the wrong magnetic order, or give one to a crystal that really has none."], "caution": "The crystal's structure or ground state is in some doubt; see the notes after the results.", "structure": {"cell": {"a": 10.309, "b": 5.497, "c": 5.643, "beta": 119.99}, "sites": [["Ag", "2a", 0, 0, 0], ["La", "4i", 0.2448, 0, 0.7295], ["Pt", "2d", 0, 0.5, 0.5], ["O", "4i", 0.2874, 0, 0.1777], ["O", "8j", 0.0764, 0.255, 0.3354]], "relaxed_in": "r²SCAN", "starting_structure": "a calculated one from the Alexandria database"}, "values": {"is_altermagnet": false, "largest_spin_moment_within_a_sphere_μB": 0.34}, "ground_state": {"method": "r²SCAN", "program": "dft", "energy_above_hull_meV_per_atom": 54, "magnetic_order": "antiferromagnetic"}, "notes_on_the_results": {"notes": ["In the calculated order, spins are opposed in all of the Ag–Ag pairs at 5.50 Å and in all at 5.64 Å. The real crystal's pattern can be another.", "It isn't an altermagnet, since a translation takes one spin's atoms to the other's, which makes the two spins' bands the same at every k-point. None of the orders that were searched is one.", "The remaining notes are on the crystal's structure and ground state.", "Without a U, the gap in r²SCAN of a compound with moments on an open d shell can be several times too narrow."]}}